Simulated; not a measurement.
{"formula": "Ca3CuGa3Ge2", "space_group": "P-62m", "property": "Bader charges", "method": {"name": "r²SCAN, with Bader's analysis of the density", "program": "our DFT code", "known_error": "In our tests on over 100 crystals, our DFT code's and VASP's mean charges of an element differed by 0.01 e in the median, and by about 0.3 e at most, in perchlorates, where our DFT code's match a calculation with all the electrons."}, "notes": ["A Bader charge is not an oxidation state: in a salt it's usually smaller, and in an alloy it also counts how the atoms share the space.", "Our own script averages the atoms' charges, and gives any maximum of the density on a bond between two like atoms of a non-metal or metalloid to those atoms.", "Electrons between the atoms, as in an electride, count as an atom's unless the density has a maximum there."], "values": {"mean_charges_e": {"Ca": 1.34, "Cu": -0.63, "Ga": -0.24, "Ge": -1.33}, "mean_basin_volumes_Å3": {"Ca": 13.6, "Cu": 19.2, "Ga": 21.3, "Ge": 28.7}}, "structure": {"cell": {"a": 6.976, "c": 4.302}, "sites": [["Ca", "3f", 0.4172, 0, 0], ["Cu", "1a", 0, 0, 0], ["Ga", "3g", 0.7664, 0, 0.5], ["Ge", "2d", "1/3", "2/3", 0.5]], "relaxed_in": "r²SCAN", "starting_structure": "a calculated one from the Alexandria database"}, "ground_state": {"method": "r²SCAN", "program": "our DFT code", "energy_above_hull_meV_per_atom": 48, "magnetic_order": "none"}, "run_times": {"this_property": ["Our DFT code, r²SCAN single point with Bader charges (9 atoms, 588 k-points): 29 s on 4 vCPUs (AMD EPYC)."]}}